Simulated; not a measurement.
{"formula": "Fe3Ni12Ga", "space_group": "P4/mmm", "property": "Bader charges", "method": {"name": "r²SCAN, with Bader's analysis of the density", "program": "our DFT code", "known_error": "In our tests on over 100 crystals, our DFT code's and VASP's mean charges of an element differed by 0.01 e in the median, and by about 0.3 e at most, in perchlorates, where our DFT code's match a calculation with all the electrons."}, "notes": ["A Bader charge is not an oxidation state: in a salt it's usually smaller, and in an alloy it also counts how the atoms share the space.", "Our own script averages the atoms' charges, and gives any maximum of the density on a bond between two like atoms of a non-metal or metalloid to those atoms.", "Electrons between the atoms, as in an electride, count as an atom's unless the density has a maximum there.", "The remaining notes are on the crystal's structure and ground state.", "r²SCAN can give a metal moments that are too large, or that the real one lacks, and can choose the wrong order."], "structure": {"cell": {"a": 3.521, "c": 14.065}, "sites": [["Fe", "1a", 0, 0, 0], ["Fe", "2g", 0, 0, 0.2499], ["Ni", "1c", 0.5, 0.5, 0], ["Ni", "1d", 0.5, 0.5, 0.5], ["Ni", "2h", 0.5, 0.5, 0.2488], ["Ni", "4i", 0, 0.5, 0.1245], ["Ni", "4i", 0, 0.5, 0.3722], ["Ga", "1b", 0, 0, 0.5]], "relaxed_in": "r²SCAN", "starting_structure": "a calculated one from the Alexandria database"}, "values": {"mean_charges_e": {"Fe": 0.53, "Ni": -0.17, "Ga": 0.43}, "mean_basin_volumes_Å3": {"Fe": 10.1, "Ni": 11.1, "Ga": 11.0}}, "ground_state": {"method": "r²SCAN", "program": "our DFT code", "energy_above_hull_meV_per_atom": 0, "magnetic_order": "ferromagnetic"}, "run_times": {"this_property": ["Our DFT code, r²SCAN single point with Bader charges (16 atoms, 1,176 k-points, spin-polarised): 84 s on 16 vCPUs (AMD EPYC)."]}}